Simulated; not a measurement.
{"series": "surface segregation, as the crystal changes (dopant: Sb; its sublattice: anion sites; face: (001)-c(4×4)β; cover: none)", "what_changes": "the crystal", "about": "These values are gathered from the members' own records, and the series may have further members that aren't given here. A pair of members is compared in the methods that have both. The methods disagree on it if two put it in opposite orders, each by more than any stated margin, and it's otherwise too close to tell if one is within that margin. Signs are counted likewise. A percentage is null where the mean size is within the margin. Agreement between methods doesn't show that they're right.", "quantities": [{"quantity": "the segregation energy from a deep layer to the lowest site in the outermost layer of the atoms that it replaces, with any cover left in place, in eV", "methods_and_checks": ["Plane-wave PAW DFT on slabs in the DFT code, with no zero-point terms. The structures were relaxed with r²SCAN+rVV10, and any other method is a single point on those. This sort of step missed our check against measurements. Against 6 measured segregation enthalpies on Si(001) and Ge(001), r²SCAN+rVV10 was off by 0.29 eV on average (53% of their mean size), and too low in 4. On the same structures the error was 0.30 eV (53%) in HSE06-D3(BJ), 0.26 eV (47%) in rev-vdW-DF2, 0.28 eV (51%) in RPBE. Of 9 differences over 0.3 eV between those cases, r²SCAN+rVV10 had the right sign in 8, and was off by 0.39 eV (72%) on average. The references are all one laboratory's, from growth that may not have reached equilibrium, and no compound was checked. RPBE has no dispersion term, so can put a state that dispersion binds, as it does a large adsorbed molecule, far too high. The methods' agreement is therefore also counted without it. "], "members": [{"member": "AlAs", "r²SCAN+rVV10": -1.15, "HSE06-D3(BJ)": -1.06, "rev-vdW-DF2": -1.04, "RPBE": -1.03, "ωB97M-V": -1.11}, {"member": "GaAs", "r²SCAN+rVV10": -0.83, "HSE06-D3(BJ)": -0.77, "rev-vdW-DF2": -0.75, "RPBE": -0.77, "ωB97M-V": -0.81}], "agreement": {"margin": 0.03, "all methods but RPBE": {"on_each_member's_sign": {"agree": 2, "disagree": 0}, "on_each_pair's_order": {"agree": 1, "disagree": 0}}, "all methods": {"on_each_member's_sign": {"agree": 2, "disagree": 0}, "on_each_pair's_order": {"agree": 1, "disagree": 0}}, "HSE06-D3(BJ) against r²SCAN+rVV10": {"on_each_member's_sign": {"agree": 2, "disagree": 0}, "on_each_pair's_order": {"agree": 1, "disagree": 0}, "mean_difference": 0.075, "mean_absolute_difference_as_percent_of_the_mean_size": 7.6, "mean_absolute_difference_in_changes_between_members_as_percent_of_their_mean_size": 9.4}, "rev-vdW-DF2 against r²SCAN+rVV10": {"on_each_member's_sign": {"agree": 2, "disagree": 0}, "on_each_pair's_order": {"agree": 1, "disagree": 0}, "mean_difference": 0.095, "mean_absolute_difference_as_percent_of_the_mean_size": 9.6, "mean_absolute_difference_in_changes_between_members_as_percent_of_their_mean_size": 9.4}, "ωB97M-V against r²SCAN+rVV10": {"on_each_member's_sign": {"agree": 2, "disagree": 0}, "on_each_pair's_order": {"agree": 1, "disagree": 0}, "mean_difference": 0.03, "mean_absolute_difference_as_percent_of_the_mean_size": 3.0, "mean_absolute_difference_in_changes_between_members_as_percent_of_their_mean_size": 6.2}, "RPBE against r²SCAN+rVV10": {"on_each_member's_sign": {"agree": 2, "disagree": 0}, "on_each_pair's_order": {"agree": 1, "disagree": 0}, "mean_difference": 0.09, "mean_absolute_difference_as_percent_of_the_mean_size": 9.1, "mean_absolute_difference_in_changes_between_members_as_percent_of_their_mean_size": 18.7}}}, {"quantity": "the segregation energy from a deep layer to the lowest site in the second outermost layer of the atoms that it replaces, with any cover left in place, in eV", "methods_and_checks": ["Plane-wave PAW DFT on slabs in the DFT code, with no zero-point terms. The structures were relaxed with r²SCAN+rVV10, and any other method is a single point on those. This sort of step missed our check against measurements. Against 6 measured segregation enthalpies on Si(001) and Ge(001), r²SCAN+rVV10 was off by 0.29 eV on average (53% of their mean size), and too low in 4. On the same structures the error was 0.30 eV (53%) in HSE06-D3(BJ), 0.26 eV (47%) in rev-vdW-DF2, 0.28 eV (51%) in RPBE. Of 9 differences over 0.3 eV between those cases, r²SCAN+rVV10 had the right sign in 8, and was off by 0.39 eV (72%) on average. The references are all one laboratory's, from growth that may not have reached equilibrium, and no compound was checked. RPBE has no dispersion term, so can put a state that dispersion binds, as it does a large adsorbed molecule, far too high. The methods' agreement is therefore also counted without it. "], "members": [{"member": "AlAs", "r²SCAN+rVV10": -0.63, "HSE06-D3(BJ)": -0.57, "rev-vdW-DF2": -0.59, "RPBE": -0.57, "ωB97M-V": -0.59}, {"member": "GaAs", "r²SCAN+rVV10": -0.5, "HSE06-D3(BJ)": -0.47, "rev-vdW-DF2": -0.47, "RPBE": -0.46, "ωB97M-V": -0.48}], "agreement": {"margin": 0.03, "all methods but RPBE": {"on_each_member's_sign": {"agree": 2, "disagree": 0}, "on_each_pair's_order": {"agree": 1, "disagree": 0}}, "all methods": {"on_each_member's_sign": {"agree": 2, "disagree": 0}, "on_each_pair's_order": {"agree": 1, "disagree": 0}}, "HSE06-D3(BJ) against r²SCAN+rVV10": {"on_each_member's_sign": {"agree": 2, "disagree": 0}, "on_each_pair's_order": {"agree": 1, "disagree": 0}, "mean_difference": 0.045, "mean_absolute_difference_as_percent_of_the_mean_size": 8.0, "mean_absolute_difference_in_changes_between_members_as_percent_of_their_mean_size": 23.1}, "rev-vdW-DF2 against r²SCAN+rVV10": {"on_each_member's_sign": {"agree": 2, "disagree": 0}, "on_each_pair's_order": {"agree": 1, "disagree": 0}, "mean_difference": 0.035, "mean_absolute_difference_as_percent_of_the_mean_size": 6.2, "mean_absolute_difference_in_changes_between_members_as_percent_of_their_mean_size": 7.7}, "ωB97M-V against r²SCAN+rVV10": {"on_each_member's_sign": {"agree": 2, "disagree": 0}, "on_each_pair's_order": {"agree": 1, "disagree": 0}, "mean_difference": 0.03, "mean_absolute_difference_as_percent_of_the_mean_size": 5.3, "mean_absolute_difference_in_changes_between_members_as_percent_of_their_mean_size": 15.4}, "RPBE against r²SCAN+rVV10": {"on_each_member's_sign": {"agree": 2, "disagree": 0}, "on_each_pair's_order": {"agree": 1, "disagree": 0}, "mean_difference": 0.05, "mean_absolute_difference_as_percent_of_the_mean_size": 8.8, "mean_absolute_difference_in_changes_between_members_as_percent_of_their_mean_size": 15.4}}}]}